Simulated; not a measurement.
{"material": "amorphous SiO₂/largely crystalline HfO₂ with an oxide layer of 50% Dy and 50% La, at 3.6×10¹⁴ cations/cm²", "family": "thinner and thicker dipole layers between amorphous silica and largely crystalline hafnia", "design": {"dopant": "La", "codopant": "Dy", "share": 50, "cations": 4}, "added_cations_1e14_per_cm2": {"Dy": 1.81, "La": 1.81}, "method": "Learned potentials made this structure. NEP89 quenched the two films, and PET-MAD relaxed them, and then, with every mass set to 25 u, melted the middle of the stack at 5000 K, held it at 3200 K for 4.5 ps, cooled it to 1400 K in 9 ps and then to 100 K, and relaxed it. r²SCAN in our DFT code at 500 eV (PAW, Γ point, dipole correction) then relaxed it for up to 12 steps, towards 0.12 eV/Å. Atoms tagged 0 stayed where the potentials put them, and those tagged 2 moved as one body. The undoped stacks' and crystalline oxides' values were calculated beforehand in our DFT code, with the same PAW files. A threshold shift is the vacuum step of a blank, which is the same stack with a layer of HfO₂, less this stack's. The learned potential is poor for open 4f shells, so it melted Y in place of Dy, and only the DFT relaxation tells the two apart. There Dy is trivalent, with its 4f electrons held in the core, so their levels are left out of the gap. The blank's layer has as many cations as this one. What HSE06 adds to the blank is taken from a blank with eight. No cell was tested for whether bonds still join the silica to the hafnia.", "check_against_measurements": "At this dose the method failed its check. With La, Al and Y, mean shifts from the blank were 0.165 V off, where predicting no shift gives 0.166, though the three came out in the measured order. From the stack with no layer, which wasn't the check's zero, they were 0.05 V off. The measured values were interpolated or scaled from other doses, and the other elements and quantities are unchecked at this one. Measured with Dy alone, in other stacks: about −0.25 V from a 1 nm cap, of which an unknown share reached the interface (Van Elshocht et al., Journal of Vacuum Science and Technology B 27, 209, 2009). Measured with La alone, in other stacks: −55 mV for each 10¹⁴/cm² (Suarez-Segovia et al., IEEE Electron Device Letters), and −0.35 V from a cap of unknown dose (Sato et al., VLSI Symposium 2008).", "limits": "There is no silicon channel, gate metal or fixed charge, and the layer was put at the interface by hand. The potentials have no explicit long-range electrostatics. PET-MAD's energies favour large dipoles more than r²SCAN's do, so it probably exaggerates differences between layers. The slab's free faces can set its gap. The melt's height is fixed by an assumed volume for each oxide, which the added thickness mostly repeats.", "note": "This is one small glass. Its step scatters from glass to glass by 0.6 to 1.2 V, depending on the layer, so only the mean of many is a prediction. A state's shares are as our DFT code divides it among the atoms, and another division would give other shares.", "caution": "Some of these results are doubtful; see the notes after them.", "zero_of_the_shifts": "The blank only adds HfO₂ to HfO₂, which should shift nothing, yet its vacuum step lies 0.21 ± 0.05 V from that of the stack with no layer, for an unknown cause. So the zero of these shifts is unsure by about that much, and those from the blank were mostly more negative than the measured ones.", "threshold_shift_of_all_cells_V": {"mean": -0.312, "standard_error": 0.072, "cells": 128, "mean_from_the_stack_with_no_layer": -0.099}, "r2SCAN": {"vacuum_step_hafnia_less_silica_eV": -1.315, "slab_gap_eV": 4.046, "highest_filled_state_shares": {"O": 0.95, "Si": 0.0, "Hf": 0.05, "La": 0.0, "Dy": 0.0}, "lowest_empty_state_shares": {"O": 0.44, "Si": 0.0, "Hf": 0.5, "La": 0.04, "Dy": 0.01}, "threshold_shift_V": -0.554, "largest_force_left_eV_per_angstrom": 0.113, "dopants": {"Dy": {"effective_coordination_number": 4.31, "oxygen_bond_angstrom": 2.221, "share_of_its_oxygens_on_Si": 0.6, "share_of_its_oxygens_on_Hf": 0.6}, "La": {"effective_coordination_number": 7.19, "oxygen_bond_angstrom": 2.538, "share_of_its_oxygens_on_Si": 0.2, "share_of_its_oxygens_on_Hf": 0.93}}, "Si_O_Si_bridges": 42, "oxygens_on_one_Si": 12, "O_O_bonds": 0}, "structure_from_the_learned_potentials": {"cell_angstrom": [10.5, 10.5, 28.0], "elements": "O O O O Si O O Si Si Si O O Si O O O O Si Si O O O O O Si Si O Si O O O O O Si Si Si O Si Si Si Si O O O O O O Si O O O O O O O O O O Si Si Si O O Si O O Si O O O Si O O O Hf O O Hf O O O Hf O O Hf O Hf Hf O O O O Hf Hf Hf O O O Hf Hf O O O O O O O Hf Hf Hf Hf O O Hf Hf O O O O Hf O O Hf Hf O Hf O Hf O O O Hf O O O O O O Hf O O O O O O La O O O O Dy O Dy La", "tags": "0100101111100111011011101001101010000000011100100110101000010000011011102121121212222122211211122112222222111111122211111211211212121212222212111111111111", "positions_angstrom": [[6.782, 2.084, 7.476], [9.962, 6.827, 10.273], [2.41, 1.189, 8.273], [6.141, 0.869, 5.236], [3.525, 6.532, 12.67], [6.708, 7.78, 6.504], [4.878, 7.236, 12.095], [0.172, 0.248, 11.413], [9.97, 5.226, 9.711], [5.948, 6.362, 11.214], [0.655, 3.439, 14.48], [4.824, 8.987, 5.357], [7.979, 6.825, 6.922], [6.476, 2.882, 13.648], [5.103, 5.814, 9.922], [2.154, 7.225, 12.14], [10.348, 5.186, 8.158], [2.603, 0.31, 9.659], [8.39, 6.895, 9.749], [9.706, 1.882, 7.878], [1.529, 0.839, 10.75], [0.296, 9.171, 11.789], [8.303, 5.236, 9.716], [5.014, 4.557, 7.673], [5.244, 1.046, 11.129], [10.426, 5.354, 6.542], [1.465, 5.712, 6.09], [2.196, 2.926, 14.214], [2.22, 9.297, 9.248], [2.702, 5.34, 8.368], [0.164, 4.171, 10.652], [10.083, 3.88, 5.986], [2.194, 3.054, 12.532], [9.359, 0.531, 8.713], [7.016, 2.098, 5.863], [4.957, 0.007, 5.964], [5.346, 5.989, 5.414], [6.513, 0.741, 8.333], [1.21, 9.049, 7.996], [5.143, 7.518, 6.024], [9.977, 2.309, 6.332], [7.121, 7.367, 10.646], [9.446, 1.533, 19.13], [3.304, 3.828, 14.931], [9.336, 6.486, 6.047], [7.905, 10.429, 8.351], [4.001, 0.241, 10.452], [2.366, 6.455, 7.241], [0.948, 1.643, 5.997], [6.108, 0.374, 12.308], [6.186, 1.272, 9.824], [7.331, 5.355, 7.112], [3.472, 6.536, 14.297], [8.602, 1.874, 5.523], [3.542, 3.711, 9.978], [1.222, 7.476, 7.786], [6.362, 3.542, 5.463], [3.753, 7.246, 6.887], [2.174, 0.802, 6.677], [6.96, 4.41, 13.568], [5.979, 4.816, 6.393], [10.334, 9.829, 8.272], [5.356, 10.391, 7.562], [4.13, 4.898, 8.989], [1.809, 9.721, 6.649], [9.011, 5.358, 16.213], [3.5, 3.526, 11.587], [3.577, 0.885, 5.856], [9.499, 0.668, 10.333], [4.604, 2.385, 11.816], [0.779, 7.916, 12.725], [8.545, 7.534, 8.242], [7.66, 5.69, 20.937], [9.499, 6.912, 18.951], [2.408, 6.809, 21.234], [2.418, 6.968, 19.108], [1.102, 6.716, 16.444], [9.41, 1.557, 21.235], [8.732, 1.71, 14.787], [7.658, 8.216, 20.745], [3.818, 1.96, 17.049], [4.158, 4.225, 22.334], [4.15, 2.968, 20.751], [5.908, 8.181, 22.697], [2.408, 1.56, 21.235], [10.138, 6.91, 13.221], [5.91, 6.807, 21.229], [4.157, 9.474, 22.332], [2.411, 5.375, 22.764], [3.732, 4.986, 12.231], [2.398, 1.356, 14.636], [0.655, 8.215, 20.748], [7.582, 1.598, 18.401], [3.694, 0.416, 15.954], [3.979, 3.061, 18.6], [5.911, 5.373, 22.758], [0.656, 2.966, 20.753], [5.894, 6.818, 19.114], [8.674, 8.638, 18.214], [5.909, 1.558, 21.234], [9.409, 2.93, 22.706], [2.406, 8.182, 22.703], [5.908, 0.122, 22.76], [2.409, 0.124, 22.762], [4.158, 0.443, 20.942], [7.658, 2.965, 20.75], [5.76, 0.694, 15.578], [4.503, 5.15, 15.763], [6.27, 9.233, 16.13], [6.974, 0.958, 14.026], [4.273, 7.786, 18.637], [5.115, 4.429, 17.523], [7.477, 10.248, 17.691], [0.658, 9.471, 22.333], [7.659, 9.47, 22.331], [9.409, 0.12, 22.762], [5.782, 1.926, 19.11], [2.155, 4.246, 18.262], [7.487, 7.67, 16.98], [2.646, 7.963, 15.6], [4.8, 9.41, 17.683], [7.659, 0.441, 20.944], [0.656, 2.699, 18.598], [9.341, 3.412, 15.719], [9.408, 8.179, 22.7], [0.905, 5.902, 18.272], [1.208, 8.596, 14.207], [7.66, 4.224, 22.33], [9.874, 8.963, 16.763], [9.407, 5.373, 22.76], [2.156, 9.731, 16.444], [0.659, 4.222, 22.337], [7.643, 9.567, 14.714], [5.907, 2.933, 22.702], [2.375, 1.792, 19.171], [0.659, 0.439, 20.942], [0.66, 5.688, 20.944], [2.407, 2.932, 22.707], [9.41, 6.806, 21.231], [4.15, 8.218, 20.748], [0.143, 2.145, 16.718], [4.158, 5.692, 20.943], [4.415, 9.03, 15.164], [10.05, 4.38, 18.474], [3.943, 6.839, 16.819], [0.134, 0.242, 15.222], [7.853, 3.056, 17.132], [6.225, 5.242, 14.798], [6.612, 5.207, 12.169], [8.6, 4.28, 13.758], [10.187, 3.298, 12.476], [10.351, 1.094, 12.745], [9.624, 7.18, 15.301], [7.618, 5.289, 18.143]]}, "structure_after_r2SCAN": {"cell_angstrom": [10.5, 10.5, 28.0], "elements": "O O O O Si O O Si Si Si O O Si O O O O Si Si O O O O O Si Si O Si O O O O O Si Si Si O Si Si Si Si O O O O O O Si O O O O O O O O O O Si Si Si O O Si O O Si O O O Si O O O Hf O O Hf O O O Hf O O Hf O Hf Hf O O O O Hf Hf Hf O O O Hf Hf O O O O O O O Hf Hf Hf Hf O O Hf Hf O O O O Hf O O Hf Hf O Hf O Hf O O O Hf O O O O O O Hf O O O O O O La O O O O Dy O Dy La", "tags": "0100101111100111011011101001101010000000011100100110101000010000011011102121121212222122211211122112222222111111122211111211211212121212222212111111111111", "positions_angstrom": [[6.782, 2.084, 7.476], [9.94, 6.845, 10.269], [2.41, 1.189, 8.273], [6.141, 0.869, 5.236], [3.452, 6.664, 12.551], [6.708, 7.78, 6.504], [4.782, 7.39, 11.95], [0.174, 0.329, 11.36], [9.955, 5.247, 9.708], [5.882, 6.509, 11.12], [0.624, 3.697, 14.36], [4.824, 8.987, 5.357], [7.979, 6.825, 6.922], [6.476, 3.09, 13.518], [5.067, 5.907, 9.845], [2.042, 7.288, 12.052], [10.348, 5.186, 8.158], [2.615, 0.322, 9.656], [8.373, 6.913, 9.744], [9.706, 1.882, 7.878], [1.541, 0.9, 10.718], [0.247, 9.242, 11.618], [8.286, 5.256, 9.716], [5.014, 4.557, 7.673], [5.234, 1.118, 11.109], [10.426, 5.354, 6.542], [1.465, 5.712, 6.09], [2.17, 3.176, 14.16], [2.228, 9.309, 9.244], [2.702, 5.34, 8.368], [0.16, 4.206, 10.655], [10.083, 3.88, 5.986], [2.178, 3.171, 12.485], [9.359, 0.531, 8.713], [7.016, 2.098, 5.863], [4.957, 0.007, 5.964], [5.346, 5.989, 5.414], [6.513, 0.741, 8.333], [1.21, 9.049, 7.996], [5.143, 7.518, 6.024], [9.977, 2.309, 6.332], [7.095, 7.468, 10.571], [9.418, 1.989, 18.987], [3.249, 4.124, 14.862], [9.336, 6.486, 6.047], [7.905, 10.429, 8.351], [4.004, 0.269, 10.464], [2.366, 6.455, 7.241], [0.948, 1.643, 5.997], [6.155, 0.49, 12.266], [6.162, 1.329, 9.795], [7.331, 5.355, 7.112], [3.445, 6.77, 14.176], [8.602, 1.874, 5.523], [3.57, 3.713, 9.96], [1.222, 7.476, 7.786], [6.362, 3.542, 5.463], [3.753, 7.246, 6.887], [2.174, 0.802, 6.677], [6.929, 4.629, 13.472], [5.979, 4.816, 6.393], [10.334, 9.829, 8.272], [5.356, 10.391, 7.562], [4.13, 4.898, 8.989], [1.809, 9.721, 6.649], [8.936, 5.701, 16.08], [3.493, 3.602, 11.571], [3.577, 0.885, 5.856], [9.484, 0.758, 10.315], [4.578, 2.442, 11.817], [0.715, 8.066, 12.641], [8.545, 7.534, 8.242], [7.648, 6.205, 20.779], [9.482, 7.318, 18.828], [2.396, 7.324, 21.076], [2.391, 7.424, 18.957], [1.046, 7.078, 16.323], [9.398, 2.073, 21.077], [8.783, 2.03, 14.601], [7.646, 8.731, 20.587], [3.899, 2.303, 16.929], [4.146, 4.741, 22.176], [4.138, 3.484, 20.593], [5.897, 8.697, 22.539], [2.396, 2.076, 21.077], [10.032, 7.161, 13.206], [5.898, 7.323, 21.071], [4.146, 9.99, 22.174], [2.399, 5.89, 22.606], [3.688, 5.109, 12.147], [2.391, 1.632, 14.641], [0.644, 8.731, 20.59], [7.556, 1.939, 18.265], [3.737, 0.684, 15.94], [3.978, 3.462, 18.446], [5.9, 5.889, 22.6], [0.645, 3.482, 20.595], [5.879, 7.305, 18.955], [8.611, 9.012, 18.108], [5.898, 2.073, 21.076], [9.398, 3.446, 22.548], [2.394, 8.698, 22.545], [5.897, 0.637, 22.602], [2.398, 0.639, 22.604], [4.146, 0.958, 20.784], [7.646, 3.481, 20.592], [5.783, 0.959, 15.428], [4.459, 5.468, 15.639], [6.257, 9.499, 15.955], [7.024, 1.202, 13.914], [4.232, 8.217, 18.478], [5.116, 4.829, 17.414], [7.424, 10.594, 17.566], [0.647, 9.986, 22.175], [7.648, 9.986, 22.173], [9.398, 0.636, 22.604], [5.786, 2.389, 18.974], [2.142, 4.668, 18.111], [7.498, 7.994, 16.828], [2.618, 8.262, 15.438], [4.758, 9.84, 17.498], [7.648, 0.956, 20.786], [0.642, 3.126, 18.445], [9.304, 3.756, 15.606], [9.396, 8.694, 22.542], [0.887, 6.313, 18.156], [1.206, 8.859, 14.042], [7.649, 4.739, 22.172], [9.854, 9.346, 16.705], [9.396, 5.888, 22.602], [2.159, 9.993, 16.341], [0.648, 4.738, 22.179], [7.705, 9.818, 14.625], [5.896, 3.449, 22.544], [2.363, 2.226, 19.012], [0.648, 0.955, 20.784], [0.649, 6.203, 20.786], [2.396, 3.448, 22.549], [9.399, 7.322, 21.073], [4.138, 8.733, 20.59], [0.122, 2.508, 16.605], [4.146, 6.207, 20.785], [4.407, 9.31, 15.004], [10.022, 4.789, 18.292], [3.945, 7.196, 16.687], [0.162, 0.547, 15.168], [7.813, 3.372, 16.972], [6.176, 5.46, 14.685], [6.544, 5.376, 12.077], [8.562, 4.538, 13.664], [10.075, 3.34, 12.454], [10.368, 1.149, 12.709], [9.51, 7.562, 15.24], [7.583, 5.638, 18.027]]}, "notes_on_the_results": {"known_limit": "Where our DFT code holds a lanthanide's 4f shell in the core, it uses pslibrary's PAW files with an added f projector. That projector was set by agreement with VASP, so a repeat in VASP isn't wholly independent. "}, "run_times": ["melt and quench of 2 cells with the learned potential PET-MAD, 64 runs (154 atoms): 1,974 to 5,751 s each on 4 vCPUs (AMD EPYC, Intel Xeon).", "r²SCAN relaxation in our DFT code, 128 runs (154 atoms): 101 to 719 s each on 16 vCPUs (AMD EPYC, Intel Xeon).", "HSE06 single point in our DFT code, 4 runs (154 atoms): 476 to 935 s each on 16 vCPUs (AMD EPYC, Intel Xeon)."]}